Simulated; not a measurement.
{"subject": "Diffusion of one Co adatom on Ru(0001) with a quarter monolayer of I", "series": ["Adatoms on Ru(0001) with a quarter monolayer of I, in which the adatom changes", "Co adatoms on Ru(0001), with a quarter monolayer of an adsorbate, in which the adsorbate changes"], "substrate": "The cell has Ru₆₄I₄ and one adatom, in 10.79 × 10.79 Å at 60°, and is 23.8 Å high. It was cut from the hcp crystal (a = 2.697 Å in r²SCAN+rVV10, and r²SCAN+rVV10's c/a of 1.577), with close-packed rows along x, and its lowest 32 atoms are held. The added element's arrangement is a chosen model, p(2×2) and begun in the hcp hollows, and wasn't compared with others, such as mixed, clustered or misfitted ones. The clean slab was relaxed in each semilocal method, also from one random shake, which found nothing lower by over 0.02 eV. The lowest site's slab was also relaxed without its adatom. It ended under that clean slab, by 0.15 eV in r²SCAN+rVV10 (with atoms moved by up to 1.5 Å), 0.25 eV in PBEsol (with atoms moved by up to 1.5 Å) and 0.10 eV in RPBE (with atoms moved by up to 1.5 Å). So there adsorption energies count from that reconstructed layer, which this cell's size may select, and whose arrangement the site may or may not share. The clean surface's other values, the changes from it and the names of places are of the first structure. No other reconstruction was tried, whatever the real face does.", "method": {"r²SCAN+rVV10": "Plane-wave PAW in the DFT code, with a cutoff of 510 eV (the middle of a smooth one), 3 × 3 k-points centred on Γ, Gaussian smearing of 0.15 eV extrapolated to zero, and a dipole correction. Spin is collinear, with a free moment. Each site and saddle is converged to 0.03 eV/Å on DFT's own forces, and each saddle's DFT curvature along its path is negative or nearly zero, unless a doubt says otherwise. Forces had an SCF tolerance of 1e-6 eV an atom, which is looser than the default. Each energy had the default, and the program's search for lower electronic states. In a magnetic slab that search keeps the order of the slab's moments.", "PBEsol": "Converged in the same way at its own lattice constant (-0.2%), with a cutoff of 420 eV. Its points began at r²SCAN+rVV10's, and it had no search of its own for other sites or paths.", "RPBE": "Converged in the same way at its own lattice constant (+1.4%), with a cutoff of 420 eV. Its points began at r²SCAN+rVV10's, and it had no search of its own for other sites or paths.", "search": "The learned potential PET-OMat-S v1.0.0, corrected to this case's 306 r²SCAN+rVV10 points, proposed the structures. From 10 unlike places it found 36 sites and traced 204 paths between sites. Exchange with the surface's atoms isn't covered. Every energy here is DFT's, but which sites a saddle joins, and the stability of each point in other directions, rest on that corrected potential.", "left_out": "The energies have no zero-point or thermal part, and no spin–orbit coupling. The cell is neutral, and the surface has no defects but those named."}, "known_errors": ["No measurement on a strained, capped, alloyed or partly covered metal was compared. Against 87 measured barriers on flat faces, mostly of metals, r²SCAN+rVV10's median error is 26% (0.08 eV), more often too high than too low, which misses our mark of 20%. Between cases that share an adatom or a substrate and differ by over 0.1 eV, it has the right order in 169 of 186 pairs, with a mean error of 47% of the mean difference. The measurements have errors too, and those of different laboratories sometimes differ severalfold. On the 67 that all three have, the median errors are 25% in r²SCAN+rVV10, 26% in PBEsol and 19% in RPBE.", "Against 26 measured adsorption energies of metal atoms, nearly all on metals, r²SCAN+rVV10's median error is 26% (0.53 eV; always guessing the measured median gives 15%), and it binds too strongly in 21. That misses our mark of 10%.", "A harder search from other starts, begun on another potential, was made for 24 random cases of this sort. It changed none of 31 barriers by over 0.03 eV, and 2 more had a value in only one of the searches. Rearranged structures are only met by chance, and it met one over 0.1 eV below the usual search's lowest in 1 of those cases. In one its lowest site was 1.6 eV (20%) higher.", "In 15 random cases on flat metals, two more layers with a finer k-mesh and more vacuum changed barriers by a mean of 0.01 eV (2% of their mean size) and at most 0.03 eV, and adsorption energies by a mean of 0.04 eV (1% or less of their mean size) and at most 0.14 eV. In 1 case the larger cell gave no barrier. In one more the two cells' lowest sites were unlike structures, 2.8 eV apart.", "In 11 random cases on flat metals, a wider cell changed barriers by a mean of 0.01 eV (3% of their mean size) and at most 0.07 eV, and adsorption energies by a mean of 0.04 eV (1% of their mean size) and at most 0.11 eV. In one more the two cells' lowest sites were unlike structures, 1.1 eV apart."], "meanings": "An adsorption energy is from the clean slab and the free atom, and is negative where the atom binds. A barrier for hopping is the highest saddle on the lowest route that was found from the adatom's lowest site to a copy of it, less that site's energy. A structure counts as rearranged, and not as a site, if an atom of the slab has left its place, or if the adatom lies over 2 Å below where it would touch the slab from above (by covalent radii). The capping I isn't counted in that height, so a site may lie between the caps or under them. At a site the I may have moved to the next hollow, but not off the slab.", "doubts": ["Some of these results are doubtful; see the notes after them."], "energies_eV": {"barrier for hopping, in the easiest direction": {"r²SCAN+rVV10": 0.277, "PBEsol": 0.349, "RPBE": 0.267}, "adsorption energy": {"r²SCAN+rVV10": -3.765, "PBEsol": -4.389, "RPBE": -3.143}}, "agreement_between_methods": ["The barrier for hopping spans 0.082 eV among these 3 methods, or 28% of their mean size.", "The adsorption energy spans 1.246 eV among these 3 methods, or 33% of their mean size.", "They agree on the sign of each energy that more than one of them gives."], "rates_per_second": {"about": "At 25, 100, 250 and 400 °C, for crossing one copy of that saddle from the site that its barrier counts from, by transition-state theory with no tunnelling or recrossing. The prefactors haven't been checked against measurements, and an error of 0.1 eV in a barrier changes a rate 49-fold at 25 °C and 5.6-fold at 400 °C.", "hopping, in the easiest direction": {"prefactor": "6.2e12, 7.8e12, 1.1e13, 1.4e13 (assumed to be kT/h, so these rates may be tenfold off or more)", "r²SCAN+rVV10": "1.3e8, 1.4e9, 2.3e10, 1.2e11", "PBEsol": "7.8e6, 1.5e8, 4.7e9, 3.4e10", "RPBE": "1.9e8, 1.9e9, 2.9e10, 1.4e11", "fastest_over_slowest": "24, 13, 6.2, 4.1"}}, "routes_in_r²SCAN+rVV10": {"barrier for hopping, in the easiest direction": "Routes of this height span the whole plane. On the corrected potential one of them has 16 moves, of 0.1, 1.5, 0.0, 1.4, 0.1, 1.6, 0.1, 1.6, 0.1, 1.5, 0.0, 1.4, 0.1, 1.6, 0.1 and 1.6 Å, and advances by (0.0, 9.3) Å. A move of under 0.3 Å is the surface's own rearrangement, such as a dimer's flip. At its highest saddle it is mostly the surface's atoms that move."}, "sites_and_saddles_in_r²SCAN+rVV10": {"lowest site": {"nearest_neighbours_A": "1 Ru at 2.44, 1 Ru at 2.45, 1 Ru at 2.49", "height_over_the_clean_slab's_outermost_atom_A": -0.37, "most_displaced_atom_of_the_slab": "I, by 1.55 Å, with its neighbours 1 Ru at 2.71, 1 Ru at 2.74, 1 Ru at 2.75 Å", "adatom's_Bader_charge_e": 0.27, "adatom's_Hirshfeld_moment_muB": 2.16, "cell's_moment_muB": 4.38, "atoms_around_the_adatom_A": "Co 0.00 0.00 0.00; Ru -1.30 -0.81 -1.90; Ru 0.07 1.58 -1.87; Ru 1.42 -0.81 -1.87; I -2.67 -1.54 0.40; Ru -2.61 1.56 -1.89; Ru 0.09 -3.14 -1.88; Ru 2.75 1.55 -1.87; Ru 0.09 -0.01 -3.93"}, "saddle of the hop": {"energy_over_the_lowest_site_eV": 0.277, "nearest_neighbours_A": "1 Ru at 2.46, 2 Ru at 2.47, 1 I at 2.77", "height_over_the_clean_slab's_outermost_atom_A": -0.36, "most_displaced_atom_of_the_slab": "I, by 1.54 Å, with its neighbours 1 Ru at 2.72, 1 Ru at 2.73, 1 Ru at 2.74 Å", "adatom's_Bader_charge_e": 0.3, "adatom's_Hirshfeld_moment_muB": 2.11, "cell's_moment_muB": 4.87, "adatom's_rough_share_of_the_motion_along_the_path": 0.0, "atoms_around_the_adatom_A": "Co 0.00 0.00 0.00; Ru -1.36 -0.82 -1.88; Ru -0.01 1.57 -1.91; Ru 1.38 -0.79 -1.90; I 2.72 0.03 0.48; Ru -2.68 1.55 -1.89; Ru 2.70 1.55 -1.87; Ru -0.02 -3.11 -1.89; Ru -0.01 -0.01 -3.95; I -4.03 0.77 0.35"}, "other site 1": {"energy_over_the_lowest_site_eV": 0.074, "nearest_neighbours_A": "1 Ru at 2.48, 1 Ru at 2.52, 1 Ru at 2.55, 1 I at 2.79", "height_over_the_clean_slab's_outermost_atom_A": -0.28, "most_displaced_atom_of_the_slab": "I, by 1.62 Å, with its neighbours 1 Ru at 2.77, 1 Co at 2.79, 1 Ru at 2.79, 1 Ru at 2.90 Å", "adatom's_Bader_charge_e": 0.36, "adatom's_Hirshfeld_moment_muB": 2.08, "cell's_moment_muB": 3.83, "atoms_around_the_adatom_A": "Co 0.00 0.00 0.00; Ru 1.25 0.82 -1.98; Ru -0.16 -1.57 -1.96; Ru -1.46 0.75 -1.96; I 1.35 -2.41 0.36; I 2.56 1.52 0.34; Ru 2.61 -1.57 -1.98; Ru -0.13 3.11 -1.98; Ru -2.81 -1.55 -1.98"}, "other site 2": {"energy_over_the_lowest_site_eV": 0.231, "nearest_neighbours_A": "1 Ru at 2.44, 1 Ru at 2.48, 1 Ru at 2.69, 1 I at 2.75", "height_over_the_clean_slab's_outermost_atom_A": -0.29, "most_displaced_atom_of_the_slab": "I, by 1.52 Å, with its neighbours 1 Ru at 2.71, 1 Ru at 2.74, 1 Ru at 2.75 Å", "adatom's_Bader_charge_e": 0.38, "adatom's_Hirshfeld_moment_muB": 2.03, "cell's_moment_muB": 4.56, "atoms_around_the_adatom_A": "Co 0.00 0.00 0.00; Ru 1.10 -0.90 -1.98; Ru -0.25 1.50 -1.95; Ru -1.61 -0.90 -1.97; I -1.69 2.13 0.40; I 2.37 -1.64 0.35; Ru 2.41 1.48 -1.96; Ru -0.29 -3.19 -1.97; Ru -2.95 1.45 -1.96; Ru -0.27 -0.10 -4.02"}}, "clean_surface": {"work_function_eV": {"r²SCAN+rVV10": 4.19, "PBEsol": 4.03, "RPBE": 4.05}, "largest_Hirshfeld_moment_of_an_atom_muB": {"r²SCAN+rVV10": 0.2, "PBEsol": 0.0, "RPBE": 0.0}}, "free_atom": {"moment_muB": {"r²SCAN+rVV10": 3.0, "PBEsol": 3.0, "RPBE": 3.0}}, "notes_on_the_results": {"doubts": ["The search in r²SCAN+rVV10 ended with a site or path that DFT hadn't converged and that might change a barrier.", "The search in r²SCAN+rVV10 stopped at its limit of paths or time, with rival routes untraced, so a barrier may be too high, and the direction that is called the easiest is only the easiest that was found.", "In r²SCAN+rVV10 the routes are those of an earlier round of the search. The last round's corrected potential lost one of them, or put its site or top at a point that DFT hadn't converged, within 0.1 eV.", "The clean slab is magnetic in r²SCAN+rVV10 (up to 0.20 μB on an atom), but not in PBEsol and RPBE. That magnetism may be an error of the functional, which its values then carry."]}, "run_times": ["r²SCAN+rVV10 relaxation of a bulk metal in the DFT code (2 atoms): 12 s on 8 vCPUs (AMD EPYC).", "r²SCAN+rVV10 relaxation of a clean slab (68 atoms): 891 s on 16 vCPUs (AMD EPYC).", "search for sites and paths on the learned potential PET-OMat-S v1.0.0 (69 atoms): 906 s on 8 vCPUs (AMD EPYC).", "r²SCAN+rVV10 single points that steer the search in the DFT code, 56 runs (69 atoms): 318 to 1,204 s each on 16 vCPUs (AMD EPYC, AMD EPYC 9755, Intel Xeon, Intel Xeon 6975P-C).", "search for sites and paths on the learned potential PET-OMat-S v1.0.0, corrected to the DFT points so far, 15 runs (69 atoms): 1,643 to 20,620 s each on 16 vCPUs (AMD EPYC, Intel Xeon).", "r²SCAN+rVV10 points that settle a minimum, and its search for lower states, in the DFT code, 4 runs (69 atoms): 925 to 1,991 s each on 16 vCPUs (AMD EPYC).", "r²SCAN+rVV10 points that settle a saddle, and its search for lower states, in the DFT code, 9 runs (69 atoms): 935 to 2,635 s each on 16 vCPUs (AMD EPYC, Intel Xeon).", "r²SCAN+rVV10 single points that steer the search in the DFT code, 43 runs (69 atoms): 16 to 38 s each on one H100.", "r²SCAN+rVV10 points that settle a saddle, and its search for lower states, in the DFT code, 15 runs (69 atoms): 46 to 82 s each on one H100.", "r²SCAN+rVV10 points that settle a minimum, and its search for lower states, in the DFT code, 2 runs (69 atoms): 56 to 145 s each on one H100.", "r²SCAN+rVV10 single point of a clean slab, with the search for lower states, in the DFT code (68 atoms): 2,349 s on 16 vCPUs (AMD EPYC 9755).", "r²SCAN+rVV10 states of a free atom in the DFT code (1 atoms): 152 s on 8 vCPUs (AMD EPYC).", "PBEsol relaxation of a bulk metal in the DFT code (2 atoms): 8 s on 8 vCPUs (AMD EPYC).", "PBEsol relaxation of a clean slab, 2 runs (68 atoms): 42 to 332 s each on 16 vCPUs (AMD EPYC).", "PBEsol single point of a clean slab, with the search for lower states, in the DFT code (68 atoms): 314 s on 16 vCPUs (AMD EPYC).", "PBEsol states of a free atom in the DFT code (1 atoms): 26 s on 8 vCPUs (AMD EPYC).", "PBEsol points that settle a minimum, and its search for lower states, in the DFT code, 3 runs (69 atoms): 42 to 65 s each on one H100.", "PBEsol points that settle a saddle, and its search for lower states, in the DFT code, 3 runs (69 atoms): 45 to 47 s each on one H100.", "RPBE relaxation of a bulk metal in the DFT code (2 atoms): 8 s on 8 vCPUs (AMD EPYC).", "RPBE relaxation of a clean slab, 2 runs (68 atoms): 33 to 477 s each on 16 vCPUs (AMD EPYC).", "RPBE single point of a clean slab, with the search for lower states, in the DFT code (68 atoms): 400 s on 16 vCPUs (AMD EPYC).", "RPBE states of a free atom in the DFT code (1 atoms): 30 s on 8 vCPUs (AMD EPYC).", "RPBE points that settle a minimum, and its search for lower states, in the DFT code, 3 runs (69 atoms): 53 to 68 s each on one H100.", "RPBE points that settle a saddle, and its search for lower states, in the DFT code, 3 runs (69 atoms): 49 to 58 s each on one H100.", "r²SCAN+rVV10 relaxation of a clean slab (68 atoms): 13 s on one H100.", "r²SCAN+rVV10 single point of a clean slab, with the search for lower states, in the DFT code (68 atoms): 53 s on one H100.", "PBEsol relaxation of a clean slab (68 atoms): 10 s on one H100.", "PBEsol single point of a clean slab, with the search for lower states, in the DFT code (68 atoms): 21 s on one H100.", "RPBE relaxation of a clean slab (68 atoms): 10 s on one H100.", "RPBE single point of a clean slab, with the search for lower states, in the DFT code (68 atoms): 20 s on one H100."]}